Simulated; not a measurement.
{"formula": "ErNiSb", "space_group": "F-43m", "property": "electronic permittivity and Born charges", "method": {"name": "HSE06 perturbation theory, with the ions held, on the structure from r²SCAN", "program": "our DFT code", "known_error": "In our tests of HSE06 on 19 crystals without moments, the electronic permittivity was typically 2% from the measured one, and at worst 35% too low, but no tested crystal had 4f in the core."}, "notes": ["The indices and the reflectance, at normal incidence, hold well below the gap and above the vibrations, and the polarisability is by Clausius and Mossotti's relation.", "The structure's stability wasn't tested in HSE06.", "The values leave out spin–orbit coupling.", "The remaining notes are on the crystal's structure and ground state.", "Er is calculated as trivalent, with its 4f electrons held in the core, so their moment and levels are left out. Its PAW file is pslibrary's, regenerated with an added f projector that was set by agreement with VASP.", "The ground state's values with spin–orbit coupling are our DFT code's without it, plus the changes that VASP finds in r²SCAN, since our DFT code can't add it with our PAW files that hold 4f electrons in the core."], "caution": "Some of these results are doubtful; see the notes after them.", "structure": {"cell": {"a": 6.268}, "sites": [["Er", "4a", 0, 0, 0], ["Ni", "4c", 0.25, 0.25, 0.25], ["Sb", "4b", 0.5, 0.5, 0.5]], "relaxed_in": "r²SCAN", "starting_structure": "a measured one from the Crystallography Open Database"}, "values": {"electronic_permittivity": 15.0, "refractive_index": 3.88, "principal_refractive_indices": [3.877, 3.877, 3.877], "birefringence": 0.0, "reflectance_below_the_gap": 0.348, "electronic_polarisability_Å3_per_formula_unit": 12.1, "electronic_permittivity_tensor": [[15.0, 0, 0], [0, 15.0, 0], [0, 0, 15.0]], "born_charges_e": [{"site": "Er", "mean": 2.34}, {"site": "Ni", "mean": -2.05}, {"site": "Sb", "mean": -0.29}]}, "ground_state": {"method": "r²SCAN", "program": "our DFT code", "energy_above_hull_meV_per_atom": 0, "magnetic_order_without_4f_moments": "none"}, "notes_on_the_results": {"notes": ["Where the gap without exact exchange is narrow or closed, as it is here, HSE06's electronic permittivity can be far off.", "The remaining notes are on the crystal's structure and ground state.", "Without spin–orbit coupling, a narrow gap in r²SCAN of a compound of Sb, Te, Hg or Tl can be too wide as well as too narrow."]}, "run_times": {"this_property": ["Our DFT code, HSE06 single point (3 atoms, 5×5×5 k-mesh): 11 s on 16 vCPUs (AMD EPYC).", "Our DFT code, HSE06 DFPT permittivity and Born charges with their ground state (3 atoms, 5×5×5 k-mesh, 8×8×8 non-uniform k-mesh for the field's response in a reduced basis, 3×3×3 k-mesh for the exact exchange in that response): 1.8 min on 16 vCPUs (AMD EPYC).", "Together these used 32 vCPU-minutes."]}}